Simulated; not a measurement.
{"formula": "Zr2WMn3", "space_group": "R-3m", "property": "relaxed structure and formation energy", "method": {"name": "r²SCAN", "program": "dft", "known_error": "On magnetic metals in our tests, it missed measured formation enthalpies by 0.08 eV per atom and volumes by 2% on average. Its competing phases and elements may have used any of our builds. Put on one zero, their energies agreed within 0.13 meV per atom in nine of ten, but about one magnetic run in fifty ended in another state."}, "notes": ["A learned potential took the relaxation's first steps, and DFT finished it. No distortion of lower symmetry was looked for, except any that an order of spins or orbitals brings, so the crystal may be unstable against one.", "The values with spin–orbit coupling rest on a further run, with no atom moved and the spins started along c. All the others leave it out.", "The hull is built from a list of measured and predicted phases of these elements, in the same method. Most of those were relaxed by a learned potential and then loosely by DFT, which in a few left the potential's cell as it was.", "In our tests the cohesive energies of 22 transition metals missed by 0.4 eV per atom on average, and a compound carries its elements' errors in proportion.", "The states at the Fermi level are averaged over about 0.1 eV.", "The formation energy is relative to ω-Zr (lower in r²SCAN than its usual form), bcc W and antiferromagnetic δ-Mn (lower in r²SCAN than its usual form).", "Our list of phases has no other structure of this formula, so none was compared.", "r²SCAN can give a metal moments that are too large, or that the real one lacks, and can choose the wrong order."], "values": {"formation_energy_eV_per_atom": -0.078, "energy_above_hull_meV_per_atom": 84, "cohesive_energy_eV_per_atom": 4.92, "band_gap_eV": 0.0, "states_at_fermi_level_per_eV_per_atom": 0.61, "unenhanced_sommerfeld_coefficient_mJ_per_K2_per_mol_of_atoms": 1.43, "density_g_per_cm3": 9.16, "volume_Å3_per_atom": 16.05, "magnetic_order": "ferrimagnetic", "kind_of_order_is_decided_in_this_method": true, "net_moment_μB_per_formula_unit": 4.0, "formation_energy_with_spin_orbit_eV_per_atom": -0.076, "band_gap_with_spin_orbit_eV": 0.0, "states_at_fermi_level_with_spin_orbit_per_eV_per_atom": 0.59, "dimensions_of_bonding": 3, "is_polar": false, "nearest_neighbours_Å": {"W–Mn": 2.52, "Zr–Mn": 2.95}, "neighbours": {"Zr": "9 Mn (3 at 2.95 and 6 at 3.03 Å), 4 Zr (1 at 3.03 and 3 at 3.19 Å) and 3 W at 3.07 Å", "W": "6 Mn at 2.52 Å and 6 Zr at 3.07 Å [icosahedron]", "Mn": "2 W at 2.52 Å, 4 Mn at 2.62 Å and 6 Zr (2 at 2.95 and 4 at 3.03 Å) [icosahedron]"}, "lowest_mixture_of_other_formulas": [{"formula": "ZrMn2", "space_group": "P6_3/mmc", "share_of_atoms": 0.75, "formation_energy_eV_per_atom": -0.171, "structure_is_from": "the Materials Project"}, {"formula": "ZrW2", "space_group": "Fd-3m", "share_of_atoms": 0.25, "formation_energy_eV_per_atom": -0.135, "structure_is_from": "the Materials Project"}], "energy_above_that_mixture_meV_per_atom": 84}, "structure": {"cell": {"a": 5.245, "c": 12.122}, "sites": [["Zr", "6c", 0, 0, 0.3752], ["W", "3a", 0, 0, 0], ["Mn", "9d", 0.5, 0, 0.5]], "relaxed_in": "r²SCAN", "before_relaxation": {"source": "a calculated one from the Alexandria database", "space_group": "R-3m", "cell": {"a": 5.191, "c": 12.148}, "sites": [["Zr", "6c", 0, 0, 0.3749], ["W", "3a", 0, 0, 0], ["Mn", "9d", 0.5, 0, 0.5]]}}, "run_times": {"relaxation_and_ground_state": ["The learned potential PET-OMat, first guess at the structure, which DFT may not use (6 atoms): 34 s on 4 vCPUs (Intel Xeon).", "r²SCAN single point, 4 runs (6 atoms, spin-polarised): from 11 s (98 k-points) to 25 s (484 k-points, light settings) on 4 vCPUs (AMD EPYC), summing to 81 s.", "r²SCAN relaxation, 5 runs (spin-polarised): from 11 s (6 atoms, 484 k-points, 5 steps) to 44 s (12 atoms, 196 k-points, 8 steps) on 16 vCPUs (AMD EPYC), summing to 2.7 min.", "r²SCAN single point, 8 runs: from 8 s (6 atoms, 8×8×8 k-mesh, light settings) to 26 s (12 atoms, 256 k-points, spin-polarised, light settings) on 4 vCPUs (AMD EPYC), summing to 2.4 min.", "r²SCAN single point, 11 runs (spin-polarised): from 11 s (12 atoms, 216 k-points, light settings) to 44 s (12 atoms, 512 k-points) on 16 vCPUs (AMD EPYC), summing to 4.1 min.", "r²SCAN single point with band energies (6 atoms, 1,024 k-points, bands at 247 k-points, spin-polarised): 13 s on 16 vCPUs (AMD EPYC).", "r²SCAN single point with density of states (6 atoms, 6×6×6 k-mesh, 12×12×12 k-mesh for the density of states, spin-polarised): 9 s on 16 vCPUs (AMD EPYC).", "r²SCAN+SOC single point with density of states (6 atoms, 6×6×6 k-mesh, 12×12×12 k-mesh for the density of states): 18 s on 16 vCPUs (AMD EPYC).", "Together these used 2.3 vCPU-hours."]}}